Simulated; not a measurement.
{"formula": "V5S8", "space_group": "P312", "property": "magnetic moments under pressure", "method": {"name": "r²SCAN+rVV10, from cells of slightly less and more volume with the shape and atoms relaxed, at 0 K", "program": "dft", "known_error": "In our tests of r²SCAN on three strongly magnetic metals, the net moment's fall with pressure was within 12% of the measured one in two of them, but three times too small in YFe₂, and in 29 crystals whose d ln m/d ln V was 1 or more, another meta-GGA found no magnetic order in half, and typically differed by a factor of two in the rest."}, "notes": ["Its molecules, chains or layers are only weakly bound to one another, so the modulus, and any slope per GPa, is rough.", "The remaining notes are on the crystal's structure and ground state.", "Without a U, r²SCAN+rVV10 can turn an insulating sulfide or selenide with moments into a metal, as r²SCAN did GaV₄S₈ in our tests, though most such metals had no gap in HSE06 either.", "r²SCAN+rVV10 can give a metal moments that are too large, or that the real one lacks, and can choose the wrong order.", "r²SCAN's large moments on V made several metals' volumes over 5% too large in our tests."], "caution": "The crystal's structure or ground state is in some doubt; see the notes after the results.", "values": {"log_moment_slope_with_log_volume": 4.93, "hydrostatic_bulk_modulus_GPa": 64.5}, "structure": {"cell": {"a": 5.543, "c": 23.675}, "sites": [["V", "1a", 0, 0, 0], ["V", "2g", 0, 0, 0.126], ["V", "2g", 0, 0, 0.3775], ["V", "2h", "1/3", "2/3", 0.1251], ["V", "2h", "1/3", "2/3", 0.2512], ["V", "2h", "1/3", "2/3", 0.3778], ["V", "2i", "2/3", "1/3", 0.1255], ["V", "2i", "2/3", "1/3", 0.3775], ["S", "6l", 0.0013, 0.3345, 0.6845], ["S", "6l", 0.3333, -0.0012, 0.5614], ["S", "6l", 0.3344, 0.0008, 0.064], ["S", "6l", 0.3343, 0.0014, 0.1871]], "relaxed_in": "r²SCAN+rVV10", "starting_structure": "a guess, made by putting other elements into another crystal's structure, and relaxing or resizing it with learned potentials"}, "ground_state": {"method": "r²SCAN+rVV10", "program": "dft", "energy_above_hull_meV_per_atom": 29, "magnetic_order": "antiferromagnetic", "kind_of_order_is_decided_in_this_method": false}, "notes_on_the_results": {"notes": ["With 2% less and more volume (steps of 0.02 in ln V), and the shape and atoms relaxed, in the same magnetic order, the pressure changes by +1.42 and −1.16 GPa, which is a bulk modulus of 64.5 GPa. Each 1% of volume changes a by 0.23% and c by 0.54%.", "The integral of the spin density's size, which is 0.35 μB per atom, changes by −10.19% when squeezed and by +9.53% when stretched, so d ln m/d ln V is 4.93.", "The remaining notes are on the crystal's structure and ground state.", "The crystal lies 29 meV per atom above another structure of this formula, one from the Materials Project in space group C2/m.", "The magnetic order is undecided, since the lowest states are too close to rank with confidence.", "In its magnetic order, a distortion shifts atoms by up to 0.02 Å, which is averaged out in the structure that is given."]}, "run_times": {"this_property": ["r²SCAN+rVV10 relaxation in a fixed cell, 9 runs (78 atoms, 90 k-points, spin-polarised): from 3.2 h (3 steps) to 7.4 h (7 steps) on 16 vCPUs, summing to 45 h."]}}